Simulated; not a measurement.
{"formula": "Cs2NpO2Cl4", "space_group": "I4/mmm", "property": "magnetic ground state among collinear orders", "method": {"name": "r²SCAN+rVV10", "program": "dft", "known_error": "On compounds of Ce, Yb and the actinides in our tests, it told rightly whether a magnet has a net moment or is an antiferromagnet in 29 of 41, and gave moments to 30 of 43 that have no magnetic order."}, "notes": ["The moments are spins alone, and a site's is that within a sphere whose radius is about 0.4 of its atom's shortest bond.", "The values with spin–orbit coupling rest on a further run, with no atom moved and the spins started along c. All the others leave it out. A small change in an actinide's spin doesn't show that the coupling matters little.", "A partly filled 5f shell has several states in r²SCAN, and a calculation can end in one that is up to 0.1 eV per atom above the lowest, with another gap and another ranking of the magnetic orders.", "The moments on neptunium are the spins alone, without the orbital moment, which opposes the spin and is usually as large or larger. The real moments on neptunium, and their order, may be quite different, or they may vanish.", "r²SCAN puts the filled 5f levels of neptunium too high and the empty ones too low, so the real gap may be much wider than r²SCAN's, as it was by 1.5 to 2 eV in our tests of three dioxides.", "With spin–orbit coupling a gap in r²SCAN+rVV10 is usually too narrow, so it needn't be nearer the real one than the gap without."], "caution": "Some of these results are doubtful; see the notes after them.", "structure": {"cell": {"a": 7.411, "c": 9.689}, "sites": [["Cs", "4d", 0, 0.5, 0.25], ["Np", "2a", 0, 0, 0], ["O", "4e", 0, 0, 0.182], ["Cl", "8h", 0.2523, 0.2523, 0]], "relaxed_in": "r²SCAN+rVV10", "starting_structure": "a calculated one, made by putting other elements into a structure from the Materials Project or the Crystallography Open Database and relaxing it with the learned potential PET-OMat"}, "values": {"magnetic_order": "ferromagnetic", "kind_of_order_is_decided_in_this_method": false, "net_moment_μB_per_formula_unit": 1.0, "magnetisation_T": 0.044, "site_moments_μB": {"Np": 0.82, "O": -0.04}, "with_spin_orbit": {"sizes_of_spin_moments_μB": {"Np": 0.76}, "net_spin_moment_μB_per_formula_unit": 0.94}, "without_it_on_the_same_k_points": {"sizes_of_spin_moments_μB": {"Np": 0.82}, "net_spin_moment_μB_per_formula_unit": 1.0}, "list_of_orders": [{"order": "spins opposed in half of the Np–Np pairs at 7.14 Å and all at 7.41 Å", "energy_meV_per_magnetic_atom": -0.2}, {"order": "spins opposed in half of the Np–Np pairs at 7.14 Å and half at 7.41 Å", "energy_meV_per_magnetic_atom": -0.1}, {"order": "spins opposed in all of the Np–Np pairs at 7.14 Å and none at 7.41 Å", "energy_meV_per_magnetic_atom": -0.1}, {"order": "parallel spins", "energy_meV_per_magnetic_atom": 0}]}, "ground_state": {"method": "r²SCAN+rVV10", "program": "dft", "energy_above_hull_meV_per_atom": 14}, "notes_on_the_results": {"notes": ["By their coarse meshes of k-points, the list's energies can be several meV off.", "The crystal lies 14 meV per atom above another structure of this formula, one built by analogy with a form of Cs₂UO₂Cl₄, in space group C2/m.", "The magnetic order is undecided, since the lowest states are too close to rank with confidence. One of them has opposed spins and no net moment, and the values are for another. The spins lie 7.1 Å or more apart and hardly couple, so they would be paramagnetic at all but the lowest temperatures.", "No state is clearly lower than this one, of those found from five collinear starts. The list's distances and energies, per Np, are from rougher runs with fewer k-points, on the structure relaxed from parallel spins. With the full k-points, and relaxed only where that promised a gain, the best other state lies 0.3 meV per Np lower. That is so slight that parallel spins are shown by convention. The gap depends on the order: in r²SCAN+rVV10 and on the same k-points, another state, with opposed spins and no net moment, has a gap that is 0.08 eV wider. The list leaves out the state without moments, which lies at +832."]}}